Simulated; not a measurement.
{"formula": "HgCl2", "space_group": "Pnma", "property": "relaxed structure and ground state", "method": {"name": "MS2", "program": "VASP 6.6.1", "in_general": "The crystal is relaxed with density functional theory in VASP, a plane-wave PAW code, using MS2, a meta-GGA functional, with spin. DFT starts from a learned potential's guess (PET-MAD or PET-OMat) where that lies near the starting structure, and from the starting structure too where the guess goes far. A few collinear magnetic orders are tried wherever a moment survives, and the relaxation keeps the starting symmetry unless such an order lowers it. All this is at 0 K, for perfectly ordered crystals, without zero-point energy, spin–orbit coupling, a Hubbard U or long-range dispersion forces. VASP gives the energies, forces and stresses, and our own optimiser moves the atoms and the cell, with the stress corrected for the finite cutoff. In our tests, runs on one structure settled in states up to 0.17 eV per atom apart, and volumes were up to 8% too small."}, "values": {"volume_Å3_per_atom": 28.95, "density_g_per_cm3": 5.19, "formation_energy_eV_per_atom": -0.655, "band_gap_eV": 3.33, "least_direct_gap_eV": 3.33, "magnetic_order": "none"}, "structure": {"cell": {"a": 13.014, "b": 6.144, "c": 4.345}, "sites": [["Hg", "4c", 0.1296, 0.25, 0.0576], ["Cl", "4c", 0.2678, 0.25, 0.3867], ["Cl", "4c", 0.4938, 0.25, 0.7791]], "relaxed_in": "MS2", "starting_structure": "a measured one from the Crystallography Open Database", "before_relaxation": {"space_group": "Pnma", "cell": {"a": 12.735, "b": 5.963, "c": 4.325}, "sites": [["Hg", "4c", 0.126, 0.25, 0.05], ["Cl", "4c", 0.255, 0.25, 0.406], ["Cl", "4c", 0.496, 0.25, 0.806]]}}, "measured": ["Measured at an unlisted temperature: a = 12.735 Å, b = 5.963 Å and c = 4.325 Å (Wyckoff, Crystal Structures, volume 1, 1963; COD 9009212). The relaxed volume is 5.8% larger. In the measured cell, the relaxed fractional coordinates put every atom within 0.19 Å of its measured place."], "notes_on_the_results": {"notes": ["Relaxed HgCl₂: space group Pnma, 12 atoms in the primitive cell, 28.95 Å³ per atom, 5.19 g/cm³", "Neighbours: Hg has 2 Cl at 2.29 and 2.30 Å (179° apart) [4 more Cl at 3.38 to 3.43 Å]. Cl1 has 1 Hg at 2.30 Å. Cl2 has 1 Hg at 2.29 Å.", "The strongest bonds, judged by their lengths, form separate HgCl₂ groups, and the shortest contact between those is Hg–Cl at 3.38 Å.", "DFT ends in this structure both from the starting structure and from a learned potential's guess.", "Formation energy: −0.655 eV per atom, from solid Hg (space group R-3m) and Cl₂ molecules.", "Magnetism: no moments survive from a start with parallel spins.", "Band gap (MS2): 3.33 eV, direct, at Γ."]}, "run_times": {"this_calculation": ["VASP, MS2 single point, 2 runs (12 atoms, spin-polarised, light settings): 3.4 min (12 k-points) and 4.1 min (18 k-points) on 4 vCPUs (AMD EPYC).", "The learned potential PET-OMat, finite-difference Hessian to precondition DFT's relaxation, 3 runs (12 atoms): 10 to 12 s each on 4 vCPUs, summing to 32 s.", "VASP, MS2 relaxation, 2 runs (12 atoms, 12 k-points): 8.0 min (5 steps) and 8.2 min (6 steps) on 4 vCPUs (AMD EPYC).", "VASP, MS2 relaxation (12 atoms, 64 k-points, 3 steps): 5.4 min on 16 vCPUs (AMD EPYC).", "VASP, MS2 single point with band energies (12 atoms, 24 k-points, bands at 61 k-points): 6.0 min on 16 vCPUs (AMD EPYC).", "Together these used 4.7 vCPU-hours."]}}